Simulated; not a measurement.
{"formula": "Y2Rh3IrP4", "space_group": "P-4m2", "property": "Bader charges", "method": {"name": "r²SCAN, with Bader's analysis of the density", "program": "our DFT code", "known_error": "In our tests on over 100 crystals, our DFT code's and VASP's mean charges of an element differed by 0.01 e in the median, and by about 0.3 e at most, in perchlorates, where our DFT code's match a calculation with all the electrons."}, "notes": ["Sites are numbered by element in the order of the structure's list, and are given only where an element's atoms differ by 0.05 e or more.", "A Bader charge is not an oxidation state: in a salt it's usually smaller, and in an alloy it also counts how the atoms share the space.", "Our own script averages the atoms' charges, and gives any maximum of the density on a bond between two like atoms of a non-metal or metalloid to those atoms.", "Electrons between the atoms, as in an electride, count as an atom's unless the density has a maximum there.", "The values leave out spin–orbit coupling."], "values": {"mean_charges_e": {"Y": 1.78, "Rh": -0.48, "Ir": -0.63, "P": -0.37}, "charges_of_unlike_sites_e": {"Rh1": -0.3, "Rh2": -0.57, "P1": -0.31, "P2": -0.32, "P3": -0.43}, "mean_basin_volumes_Å3": {"Y": 14.3, "Rh": 16.6, "Ir": 19.4, "P": 15.2}}, "structure": {"cell": {"a": 4.091, "c": 9.488}, "sites": [["Y", "2g", 0, 0.5, 0.2585], ["Rh", "1a", 0, 0, 0], ["Rh", "2g", 0, 0.5, 0.6142], ["Ir", "1b", 0.5, 0.5, 0], ["P", "1c", 0.5, 0.5, 0.5], ["P", "1d", 0, 0, 0.5], ["P", "2g", 0, 0.5, 0.8594]], "relaxed_in": "r²SCAN", "starting_structure": "a calculated one from the Alexandria database"}, "ground_state": {"method": "r²SCAN", "program": "our DFT code", "energy_above_hull_meV_per_atom": 74, "magnetic_order": "none"}, "run_times": {"this_property": ["Our DFT code, r²SCAN single point with Bader charges (10 atoms, 576 k-points): 33 s on 4 vCPUs (AMD EPYC)."]}}